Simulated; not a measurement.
{"formula": "BaYAu2Sb2", "space_group": "P-3m1", "property": "optical response and colour of a metal", "method": {"name": "r²SCAN+rVV10", "program": "dft", "known_error": "In our tests on 21 metals, its reflectance near 633 nm missed the measured one by 4 percentage points in the median, but by 19 to 28 in copper, TiN and AuAl₂, and in an earlier test by 38 in VN."}, "notes": ["The spectrum is that of independent particles, without local fields or spin–orbit coupling. The free electrons' damping isn't calculated, but taken as 0.1 eV. The transitions between bands are smeared by 0.1 eV, and their lifetimes, which would smooth peaks and dips, are left out.", "A reflectance is a flat surface's at normal incidence, and the colour is that of its mirror reflection in daylight. They and ε are means over polarisations. The film is free-standing and has that mean ε, and the sunlight is AM1.5G. The sphere is far smaller than the wavelength, and a value for a range is a mean over photon energy.", "r²SCAN+rVV10 puts the filled d bands of Au too high, so any transitions from them begin too low, in a true metal by some tenths of an eV.", "The lowest plasmon is taken as the first energy at which ε₁ rises through zero with an ε₂ under 2, or under 5 if that zero is sharp. The strongest peak of energy loss can lie far higher. Over 8 eV ε₁ often grazes zero, so the plasmon can be many eV wide, and another zero could have counted. Its energy hasn't been tested against measurement."], "structure": {"cell": {"a": 4.624, "c": 8.828}, "sites": [["Ba", "1a", 0, 0, 0], ["Y", "1b", 0, 0, 0.5], ["Au", "2d", "1/3", "2/3", 0.3167], ["Sb", "2d", "1/3", "2/3", 0.7398]], "relaxed_in": "r²SCAN+rVV10", "starting_structure": "a calculated one from the Alexandria database"}, "values": {"unscreened_plasma_energy_of_free_electrons_eV": 2.41, "least_unscreened_plasma_energy_over_polarisations_eV": 1.02, "polarisation_of_plasmon_and_onset": "across c", "lowest_plasmon_eV": 11.67, "interband_onset_eV": null, "reflectance_percent": {"450 nm": 43, "550 nm": 51, "633 nm": 54, "650 nm": 53}, "permittivity_at_633_nm": {"ε1": 7.0, "ε2": 25}, "interband_ε2": {"0.5 eV": 15, "0.75 eV": 7.5, "1 eV": 6.8, "1.25 eV": 8.0, "1.5 eV": 12, "2 eV": 24, "3 eV": 9.6, "5 eV": 9.3}, "colour_CIELAB": {"L*": 77, "a*": -1, "b*": 9, "C*": 9}, "sunlight_absorbed_by_an_opaque_piece_percent": 55, "daylight_through_a_10_nm_film_percent": 24, "width_of_hyperbolic_range_eV": 0.0, "absorption_of_a_small_sphere_in_water_um2_per_um3": {"400 to 700 nm": 16, "700 to 1350 nm": 3.0}, "mean_interband_ε2_from_800_to_2500_nm": 8.6}, "ground_state": {"method": "r²SCAN+rVV10", "program": "dft", "energy_above_hull_meV_per_atom": 65, "magnetic_order": "none"}, "notes_on_the_results": {"notes": ["The free electrons' plasma energy is 2.41 eV (2.9 across c and 1.0 along c). The plasmon is given for light polarised across c, where the crystal conducts best. That polarisation's ε₁ first rises through zero at 0.73 eV, but with an ε₂ of 13 that is too damped to count as a plasmon. The lowest zero that is sharp, or has little loss, is the plasmon at 11.67 eV. By axis, the lowest plasmons are: none under 8 eV (a zero at 0.73 eV is too damped) across c and 0.56 eV (a zero at 0.12 eV is too damped) along c.", "Up to 8 eV, the mean ε₂ of the transitions between bands has local peaks of 25 at 1.9 eV and 11 at 4.2 eV. For light polarised across c, the ε₂ of the transitions between bands is already over 1 at 0.3 eV, the lowest energy that is looked at, so no onset is given. A clear window, in which it stays under 1 just above the plasmon, is looked for only where the plasmon lies under 5 eV.", "The absorption of a small sphere of it in water has no strong, clear peak between 0.5 and 5 eV, but rises to 52 μm² per μm³ by 5 eV. The sphere's plasmon needs ε₁ near −3.5 and a small ε₂.", "From 4.28 eV to 7.02 eV, ε₁ is negative for one polarisation and positive for another, and that is the widest of several such stretches. But to count as hyperbolic it has to be larger in size than ε₂ in both, and no such range is 0.05 eV wide. Within that stretch it comes nearest at 5.96 eV, where ε is −1.7 + 4.9i across c and 1.1 + 5.4i along c."]}, "run_times": {"this_property": ["r²SCAN+rVV10 single point with independent-particle optics (6 atoms, 450 k-points, 101 bands, k·p interpolation between the k-points): 64 s on 4 vCPUs (AMD EPYC)."]}}